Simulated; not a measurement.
{"property": "binding of a point defect to a dislocation", "host": "GaP", "host_structure": "zinc-blende", "dislocation": "Lomer edge dislocation", "burgers_vector": "1/2⟨110⟩, 3.86 Å long", "line": "⟨110⟩", "glide_plane": "{001}", "core": "P core", "form": "5/7 ring (rings as seen along the line)", "defect": "P in place of Ga", "series": ["Substitutes for Ga, and its vacancy, at the Lomer edge dislocation (P core) in GaP, by defect", "P in place of Ga at the dislocations of GaP, by dislocation"], "definition": "The defect's energy in the perfect crystal less that at its best place found at the core, each over the same cell without it, so that a positive value means attraction. The defect is defined by the atoms added and removed, and may take any shape. The main value has the Fermi level at the middle of each method's own gap, and on each side the charge that HSE06 makes stable there, among those found. The cores' own bands keep their filling.", "cell": "A periodic cell of 560 atoms, 15.4 Å long along the line, has two straight dislocations of opposite sign. Each lies 19 Å from the nearest other, and the cell was strained to cancel its mean stress, except along the line. The two cores are chemically unlike, and can carry opposite charges, which shifts each one's electrostatic potential. One dislocation takes the defect.", "method": "Plane-wave PAW DFT in our DFT code, at 0 K, with no vibrations or spin–orbit coupling. Every run has a cutoff of 330 eV (the middle of its fade, and below the program's default for many elements) and Gaussian smearing of 0.01 eV. r²SCAN relaxed the structures, at its own lattice. The values in HSE06 and a dielectric-dependent r²SCAN hybrid (10.7% exact exchange, which is 1/ε∞ in r²SCAN) are single points on those. Each supercell's energy follows our DFT code's search for lower electronic states, magnetic ones included. The reference is a perfect supercell of 576 atoms with the same length along the line. Forces are under 0.02 eV/Å, at the k-point (¼, ¼, ¼). Charged cells have Kumagai and Oba's correction, with r²SCAN's static permittivity (a mean of 11.4), and the two cells are aligned by the potential at the atoms farthest from the cores. A charge counts only where our own test finds its carriers bound to the defect, and not spread through the cell or along a core. A carrier that only a hybrid's own relaxation would trap is missed.", "search": "At the core the learned potential PET-MAD made 56 relaxations, from unlike sites and from random leaps. At each charge of the main search another learned potential relaxed 36 starts. DFT relaxed 31 structures: the lowest of those and some sites picked for their strain or bonding, and at other charges its own lowest and some with a bond opened. The perfect crystal was searched likewise, with 18 in DFT.", "known_errors": "This kind of calculation missed its small check against measurements. In Si, r²SCAN binds neutral O 44% and neutral B 90% more strongly than measured, and neutral Au 53% more weakly, though measurements average over sites. A weaker check of sites, mostly against images of nitride alloys, passed with 9 of 10: in eight cases in GaN, AlN and diamond (four from one experiment) r²SCAN puts the solute on the observed side of the core, as its size alone would, and in GaN it picks the dislocation that gathers more Al, but not the one that gathers more Mg. Binding energies in other hosts, and the charge levels, are unchecked. In 15 repeats, a cell with 1.8 times the atoms changed r²SCAN's binding by 0.025 eV (3%) on average, and by up to 0.08 eV (20%) for a charged dopant in GaAs. In 5, a longer line changed it by 0.016 eV (1%) on average. In 29 random cases, two searches from different seeds, one twice as wide and neither with exchanges of atoms, gave main values within 0.05 eV in 25. For a vacancy and an interstitial in SiC they differed by 0.6 and 0.7 eV (19 and 66%). In 6 cases the energy at some charge differed by over 0.1 eV, so the other charges and the levels are less sure. On 67 bindings in 14 semiconductors, r²SCAN in VASP differed by 0.024 eV (2%) on average, and at most by 0.18 eV (43%), for Cu in InP. That leaves out five in which VASP ended in another spin state, and those in which it gave no value. In 58 tests of r²SCAN, PBEsol and RPBE on small cells, these settings gave forces within 0.5% of those at 600 eV with the default cores.", "doubts": ["Some of these results are doubtful; see the notes after them."], "charge": {"at_the_core": 0, "in_the_perfect_crystal": 1}, "binding_energy_eV": {"r²SCAN": 1.26, "HSE06": 1.21, "dielectric-dependent r²SCAN hybrid": 1.24}, "by_charge": {"+2": {"r²SCAN at the core": "4 P at 2.18 Å, 0.0 μB", "r²SCAN in the perfect crystal": "4 P at 2.25 Å, 0.0 μB"}, "+1": {"r²SCAN at the core": "3 P at 2.20–2.24 Å, 1.0 μB", "r²SCAN in the perfect crystal": "4 P at 2.26–2.59 Å, 1.0 μB"}, "0": {"binding_eV": {"r²SCAN": 1.34, "HSE06": 1.31}}, "−1": {"r²SCAN at the core": "4 P at 2.20–2.67 Å, 1.0 μB", "r²SCAN in the perfect crystal": "3 P at 2.30–2.31 Å, 1.0 μB", "binding_eV": {"HSE06": 1.92}}, "−2": {"r²SCAN at the core": "2 P at 2.16–2.19 Å, 0.0 μB", "r²SCAN in the perfect crystal": "3 P at 2.33–2.39 Å, 0.0 μB, and metastable, as freeing carriers to a band gains 0.18 eV"}}, "charge_levels": {"about": "Transitions between the charges that count, in eV above the perfect crystal's valence edge, so with no shallow, hydrogen-like ones. HSE06 has only the charges that r²SCAN makes stable, or nearly so, in or near its gap, at the core or in the crystal. The core's are given only within the window in which the clean core stays neutral, as judged by the clean array's bands and by opening a bond to trap two carriers.", "r²SCAN": {"crystal's_gap": 1.85, "in_the_perfect_crystal": {"+2/+1": 0.76, "+1/0": 1.01, "0/−1": 1.64}, "window": [0.34, 1.14], "at_the_core": {"+2/0": 0.41, "0/−1": 1.08}}, "HSE06": {"crystal's_gap": 2.23, "in_the_perfect_crystal": {"+2/+1": 1.1, "+1/0": 1.22, "0/−1": 2.04}, "window": [0.37, 1.59], "at_the_core": {"+2/0": 0.72, "0/−1": 1.43, "−1/−2": 1.51}}}, "by_place": {"about": "r²SCAN's binding at each unlike place that it relaxed, with the charge 0 there and in the perfect crystal. ", "columns": ["x from the core's middle (Å)", "y", "the clean site's volume (% over the crystal's)", "nearest atoms", "binding (eV)"], "rows": [[6.4, -1.2, 2.2, "3 P at 2.22–2.23 Å", 1.34], [-8.9, 1.5, 1.0, "3 P at 2.22–2.25 Å", 1.31], [-5.2, 1.6, 0.0, "4 P at 2.22–2.77 Å", 1.28], [-1.7, 2.2, -6.3, "3 P at 2.17–2.31 Å", 1.27], [-1.8, 2.1, -6.3, "4 P at 2.20–2.51 Å", 1.17], [2.3, -1.1, 7.6, "3 P at 2.23 Å"], [0.0, -3.5, 18.0, "4 P at 2.31–2.79 Å", 0.91], [0.0, 4.8, -8.8, "4 P at 2.22–2.26 Å", 0.69], [-5.4, 2.5, 0.0, "3 P at 2.16–2.25 Å", 0.54], [0.0, 5.7, -8.8, "3 P at 2.14–2.17 Å", 0.41], [9.5, 7.1, 0.0, "4 P at 2.26–2.72 Å", 0.35, "between the dislocations"]]}, "structures_in_r²SCAN": {"about": "Of the main states. Atoms are given in Å from the guest, with z along the line, and at the core y normal to {001}. The crystal's nearest neighbours are 2.36 Å apart. A Löwdin charge depends on its basis, and suits only a comparison of the two places.", "clean_core": {"period_ang": 3.86, "in_7.71_ang_of_line": {"rings_of_3_4_5_or_7_atoms": {"5": 4, "7": 4}, "atoms_without_their_four_usual_neighbours": {"P bonded to 3 Ga and 1 P": 4}}, "shortest_and_longest_bonds_ang": {"Ga–P": [2.26, 2.55], "P–P": [2.24, 2.24]}, "least_and_greatest_bond_angle_deg": [94, 128]}, "at_the_core": {"side": "away from the extra half-plane (stretched)", "clean_site's_Voronoi_volume_percent_over_the_crystal's": 2.2, "clean_site's_neighbours": {"P": 4}, "nearest_atoms": "3 P at 2.22–2.23 Å", "ang_off_its_site": 0.33, "host_atoms_that_moved_over_0.3_bonds": 0, "Lowdin_charge_e": 0.19, "moment_added_to_the_cell_muB": 0.0, "atoms": ["P 0.00 0.00 0.00", "P -1.59 1.55 0.00", "P -0.33 -1.16 1.87", "P -0.33 -1.16 -1.87", "P 2.34 1.94 0.00", "Ga 1.67 -2.47 -1.90", "Ga 1.67 -2.47 1.90", "Ga -1.08 3.03 1.91", "Ga -1.08 3.03 -1.91", "Ga 0.17 0.32 3.81", "Ga 0.17 0.32 -3.81", "Ga -3.82 0.32 0.00", "Ga -2.37 -2.50 -1.95", "Ga -2.37 -2.50 1.95", "Ga 4.00 0.38 0.00", "P 1.50 -3.88 0.00"]}, "in_the_perfect_crystal": {"nearest_atoms": "4 P at 2.26–2.59 Å", "ang_off_its_site": 0.07, "host_atoms_that_moved_over_0.3_bonds": 0, "Lowdin_charge_e": 0.29, "moment_added_to_the_cell_muB": 1.0, "guest's_Hirshfeld_moment_muB": 0.18, "charge_correction_eV": 0.06, "atoms": ["P 0.00 0.00 0.00", "P 1.07 -0.75 -1.85", "P -2.13 -0.75 -0.02", "P 0.00 2.26 -0.01", "P 1.23 -0.87 2.11", "Ga -3.26 0.00 1.99", "Ga -1.09 3.08 1.99", "Ga -2.14 -3.18 0.05", "Ga 2.28 3.08 0.05", "Ga 3.37 0.00 -1.82", "Ga 1.13 -3.18 -1.82", "Ga -0.01 0.01 -3.84", "Ga -1.11 3.13 -1.94", "Ga -3.32 0.01 -1.94", "Ga 0.05 -0.04 3.96", "Ga 3.42 -0.04 2.02", "Ga 1.17 -3.21 2.02"]}}, "notes_on_the_results": {"doubts": ["So whatever happens over about 5 Å from a core may owe more to the cell than to a lone dislocation."]}, "run_times": ["r²SCAN relaxation of the host alone in the dipole's cell, with a search for lower electronic states, in our DFT code (560 atoms): 37 s on one H200.", "a search of a defect's sites and shapes, with the learned potential PET-MAD, 2 runs (560 to 576 atoms): 167 to 287 s each on 16 vCPUs (Intel Xeon).", "r²SCAN relaxation of the defect in the dipole's cell, with a search for lower electronic states, in our DFT code, 31 runs (560 atoms): 42 to 294 s each on one H100.", "relaxations with a learned potential, and not DFT, 10 runs (560 to 576 atoms): 4 to 8 s each on one shared H100.", "HSE06 single point of the defect in the dipole's cell, with a search for lower electronic states, in our DFT code, 5 runs (560 atoms): 92 to 103 s each on one H100.", "HSE06 single point of the host alone in the dipole's cell, with a search for lower electronic states, in our DFT code (560 atoms): 84 s on one H200.", "r²SCAN relaxation of carriers that the clean core traps, in the dipole's cell, with a search for lower electronic states, in our DFT code, 2 runs (560 atoms): 68 to 69 s each on one H200.", "dielectric-dependent r²SCAN hybrid single point of the defect in the dipole's cell, with a search for lower electronic states, in our DFT code (560 atoms): 114 s on one H100.", "dielectric-dependent r²SCAN hybrid single point of the host alone in the dipole's cell, with a search for lower electronic states, in our DFT code (560 atoms): 104 s on one H200.", "r²SCAN relaxation of the host alone in the perfect supercell, with a search for lower electronic states, in our DFT code (576 atoms): 35 s on one H200.", "r²SCAN relaxation of the defect in the perfect supercell, with a search for lower electronic states, in our DFT code, 18 runs (576 atoms): 42 to 140 s each on one H100.", "HSE06 single point of the defect in the perfect supercell, with a search for lower electronic states, in our DFT code, 5 runs (576 atoms): 88 to 107 s each on one H100.", "HSE06 single point of the host alone in the perfect supercell, with a search for lower electronic states, in our DFT code (576 atoms): 79 s on one H200.", "dielectric-dependent r²SCAN hybrid single point of the defect in the perfect supercell, with a search for lower electronic states, in our DFT code (576 atoms): 139 s on one H100.", "dielectric-dependent r²SCAN hybrid single point of the host alone in the perfect supercell, with a search for lower electronic states, in our DFT code (576 atoms): 112 s on one H200."]}